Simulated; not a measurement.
{"step": "Al(N(CH3)2)2* + CuI* → Al(N(CH3)2)2I* + Cu*", "face": "η₂-CuAl(001)", "about": "Part of a network of reactions for the thermal atomic layer deposition of CuAl on itself. The slab was cut from the crystal at rev-vdW-DF2's lattice (a = 12.064, b = 4.085, c = 6.914 Å), and is 11.3 Å thick, with its lowest 70% of atoms held and Al and Cu outermost. That cell is monoclinic, with β = 124.9°. In rev-vdW-DF2 it had the lowest surface energy of 43 endings of 6 low-index faces that aren't polar, each in its smallest cell, at chemical potentials midway between those of the film's equilibria with its two neighbouring solids. In rev-vdW-DF2's tests of this slab with Cl, CO and an adatom, a finer k-mesh than the energies' moved an energy of adsorption by up to 0.02 eV (1.6%), a wider cell (where the site was the same) by 0.01 eV (1.1%), and more held layers by 0.05 eV (3.6%), where the percentages are of those energies' mean size. The film is taken to be this form of the crystal, though it may grow in another, or be amorphous.", "method": "Plane-wave PAW DFT in our DFT code. rev-vdW-DF2 made the structures and vibrations, from starts that learned potentials proposed, and r²SCAN+rVV10, optB88-vdW and RPBE are single points on those structures. optB88-vdW is close kin to rev-vdW-DF2, so their agreement shows little, and RPBE has no dispersion, so it binds large fragments too weakly. A star marks what is adsorbed. Each fragment is alone in its cell on a clean face, where a film that grows is crowded and rough. Energies are electronic, with no zero-point energy unless they say so. The slab is Al60Cu55, with its lowest 80 atoms held, in a cell of 1.23 nm² by 27.5 Å, with a dipole correction. Its k-mesh is 2×2 shifted for structures and 3×3 shifted for energies, which are extrapolated from a Gaussian smearing of 0.2 eV. Each energy had a search for lower electronic states. rev-vdW-DF2's also tested for a magnet, and the other methods have spin only where it found one. Wavenumbers are with the slab held still, so by the reduced mass the stretch of a bond to one of its atoms is too low, by up to about half where that atom is much the lighter. Reactants and products are each at their lowest found, and apart, from runs that aren't among those timed here. For a metal complex that any cycle doses, a whole silane, H2, O2, O3 and N2O, that is only among the forms in which it lands from the gas. Atoms count as bonded within 1.22 times the sum of their covalent radii plus 0.1 Å, and hollows of different stacking aren't told apart.", "search": "The learned potential PET-MAD began 18 scans and 40 guesses with the bonds half made, and refined the lowest, which it also tried at 24 other places. Another learned potential climbed from 32 copies of the lowest tops. DFT tried 4 of the lowest paths, and a lower one may exist. Moves between sites and conformers are taken to be faster than the step. One calculator jumped between all these structures, which is the likely cause of any warning on its trajectory's energy.", "known_errors": ["Against 15 barriers of small molecules on Ru, Rh, Ir and NiAl, derived from measurements (three are those of functionals that match molecular beams, one of them RPBE), the mean absolute error was 0.41 eV (46% of the mean size) in rev-vdW-DF2, 0.50 (55%) in r²SCAN+rVV10, 0.35 (39%) in optB88-vdW and 0.16 (18%) in RPBE. On average rev-vdW-DF2 put the 7 from the gas 0.56 eV (77%) too low, the 5 splittings on the surface 0.29 eV (31%) too low and the 3 recombinations 0.28 eV (22%) too high. In rev-vdW-DF2, 29 differences between them of over 0.2 eV (0.87 on average) were 58% off, and 86% had the right sign. So rev-vdW-DF2 missed our pass mark (0.2 eV and 25%, with differences under 50% off and 85% right in sign). RPBE met it. Trends between faces are barely tested. No measured case had a halogen, a precursor or a large ligand, or was on Mo or a silicide.", "In all 26 whole reactions that were checked against tabulated enthalpies (of metal halides, carbonyls and RuO₄), all four methods put the way from the gaseous precursor to the film too far uphill, by a mean 1.6 to 1.9 eV a molecule (47% to 57% of the mean size). Their spread doesn't show this error, and how it's shared among the steps is unknown.", "A random 162 steps were searched again on PET-MAD alone, about three times as hard and from another seed. In rev-vdW-DF2 its top was over 0.1 eV lower (about 14% of a typical barrier) in 24, and that much higher in 11. Only 10 of the lower ones were converged saddles that lead to the products, and those were at most 0.5 eV lower.", "As a test of the program alone, VASP made r²SCAN+rVV10 single points on the same structures for 1099 steps of smaller fragments without spin. Its barriers differed from our DFT code's by a mean 0.004 eV (0.6% of their mean size), and by at most 0.03."], "outcome": "The top is a saddle that was converged on DFT's forces, with a negative curvature along its mode. DFT relaxations from its two sides gave the structures before and after it. Those could stop at 0.05 eV/Å, so either may be a shelf and no true minimum.", "top_above_the_reactants_eV": {"rev-vdW-DF2": 0.79, "r²SCAN+rVV10": 0.86, "optB88-vdW": 0.77, "RPBE": 0.85, "range": "0.09 eV, 11% of their mean size (0.09 eV without RPBE)"}, "reaction_energy_eV": {"rev-vdW-DF2": 0.34, "r²SCAN+rVV10": 0.58, "optB88-vdW": 0.21, "RPBE": 0.36, "range": "0.37 eV, 99% of their mean size (0.37 eV without RPBE)", "signs": "agree"}, "rates": {"about": "By transition-state theory, at kT/h over the highest in free energy of the top and the two sides, with no tunnelling, diffusion or count of equivalent paths. Where two fragments meet, a constant is per site, and is to be multiplied by both coverages. The adsorbate's atoms vibrate harmonically on a rigid slab, with imaginary modes and those under 50 cm⁻¹ raised to that, which understates the entropy of what is loosely bound.", "°C": [200, 300, 400], "forward": {"rev-vdW-DF2_zero_point_change_to_the_top_eV": -0.01, "rev-vdW-DF2_prefactor_over_the_top_at_300_°C_per_s": "2.1e+12", "log10_rate_constant_per_s": {"rev-vdW-DF2": [4.0, 5.5, 6.5], "r²SCAN+rVV10": [3.2, 4.8, 5.9], "optB88-vdW": [4.2, 5.6, 6.6], "RPBE": [3.3, 4.9, 6.0], "range": [1.0, 0.8, 0.7], "range_without_RPBE": [1.0, 0.8, 0.7]}}, "backward": {"rev-vdW-DF2_zero_point_change_to_the_top_eV": -0.02, "rev-vdW-DF2_prefactor_over_the_top_at_300_°C_per_s": "4.5e+12", "log10_rate_constant_per_s": {"rev-vdW-DF2": [8.1, 9.0, 9.5], "r²SCAN+rVV10": [9.9, 10.4, 10.7], "optB88-vdW": [6.9, 7.9, 8.6], "RPBE": [7.6, 8.5, 9.2], "range": [3.0, 2.5, 2.1], "range_without_RPBE": [3.0, 2.5, 2.1]}}}, "in_rev-vdW-DF2": {"apart": {"Al(N(CH3)2)2*": "Al to 3 Al and 2 Cu; N to 1 Al (×2)", "CuI*": "Cu to 3 Al and 2 Cu; I to 1 Al", "Al(N(CH3)2)2I*": "Al to 1 Al; N to 1 Al (×2)", "Cu*": "Cu to 3 Al and 2 Cu"}, "along_the_path": {"before": {"eV_against_the_top_on_the_structures_mesh": -0.22, "parting_Cu20–I21_Å": 2.52, "forming_Al1–I21_Å": 4.13, "bonded": "Al to 2 Al and 1 Cu; N to 1 Al (×2); Cu to 3 Al and 2 Cu; I to 1 Al"}, "top": {"eV_against_the_top_on_the_structures_mesh": 0.0, "parting_Cu20–I21_Å": 3.04, "forming_Al1–I21_Å": 2.76, "bonded": "Al to 2 Al and 1 Cu; N to 1 Al (×2); Cu to 3 Al and 2 Cu"}, "after": {"eV_against_the_top_on_the_structures_mesh": -0.41, "parting_Cu20–I21_Å": 5.23, "forming_Al1–I21_Å": 2.56, "bonded": "Al to 2 Al and 1 Cu; N to 1 Al (×2); Cu to 3 Al and 2 Cu"}}, "at_the_top": {"bonds_to_the_slab_Å": {"Al1–Cu(s)": [2.34], "Al1–Al(s)": [2.69, 2.81], "N6–Al(s)": [2.12], "N15–Al(s)": [2.08], "Cu20–Cu(s)": [2.47, 2.62], "Cu20–Al(s)": [2.51, 2.52, 2.56]}, "own_bonds_Å": {"Al1–N6": 1.99, "C2–N6": 1.48, "N6–C7": 1.49, "Al1–N15": 1.97, "C11–N15": 1.48, "N15–C16": 1.48, "Al1–I21": 2.76, "Cu20–I21": 3.04}, "bader_charge_e": -0.9, "bader_charges_e": {"Al1": 2.04, "C2": 0.3, "N6": -1.47, "C7": 0.28, "C11": 0.29, "N15": -1.5, "C16": 0.29, "Cu20": -0.53, "I21": -0.63}, "work_function_eV": {"clean": 4.09, "with_it": 3.51}, "d_band_centre_of_the_bonded_atoms_when_clean_eV": -3.54, "largest_move_of_a_slab_atom_Å": 0.35, "wavenumbers_cm-1": "33i 42 69 89 101 102 110 130 140 142 160 186 194 207 221 235 246 264 297 308 330 367 376 394 424 506 529 875 894 1008 1013 1074 1077 1085 1091 1132 1135 1194 1196 1377 1380 1405 1407 1413 1419 1424 1429 1436 1443 1449 1459 2888 2889 2896 2909 2945 2948 2956 2958 2974 2982 2987 3048", "structure_Å": "Al1 0.00 0.00 2.04; C2 2.77 0.80 3.19; H3 2.48 0.67 4.24; H4 3.52 1.61 3.14; H5 3.27 -0.12 2.84; N6 1.61 1.14 2.33; C7 1.18 2.51 2.70; H8 0.30 2.81 2.12; H9 1.99 3.23 2.51; H10 0.92 2.56 3.78; C11 1.71 -2.35 2.78; H12 1.72 -2.14 3.87; H13 1.84 -3.44 2.64; H14 2.56 -1.85 2.30; N15 0.43 -1.91 2.17; C16 -0.62 -2.80 2.73; H17 -0.39 -3.85 2.50; H18 -1.60 -2.56 2.30; H19 -0.69 -2.68 3.83; Cu20 -4.05 -1.50 1.18; I21 -2.49 0.12 3.22; Al(s) 0.57 -1.78 0.11; Cu(s) -0.42 0.57 -0.19; Al(s) 2.01 0.86 0.27; Cu(s) -4.17 -1.66 -1.28; Al(s) -2.89 0.42 -0.06; Cu(s) -5.28 -3.51 0.03; Al(s) -6.33 -1.20 0.18; Al(s) -2.77 -3.35 0.04"}}, "run_times": ["a search for a fragment's poses with the learned potential PET-MAD (134 atoms): 1,312 s on 16 vCPUs (AMD EPYC).", "a search for a step's saddles with the learned potential PET-MAD (136 atoms): 1,361 s on 16 vCPUs (AMD EPYC).", "rev-vdW-DF2 search for a saddle and its ends in our DFT code, with the learned potential PET-MAD choosing the steps, 2 runs (136 atoms): 2,008 to 2,704 s each on 16 vCPUs (Intel Xeon).", "rev-vdW-DF2 relaxation of a slab in our DFT code (115 atoms): 109 s on 16 vCPUs (Intel Xeon).", "rev-vdW-DF2 single point on a slab in our DFT code, with a search for lower electronic states, 3 runs (115 to 136 atoms): 61 to 696 s each on 16 vCPUs (Intel Xeon).", "r²SCAN+rVV10 single point on a slab in our DFT code, with a search for lower electronic states, 2 runs (115 to 136 atoms): 171 to 282 s each on 16 vCPUs (AMD EPYC).", "optB88-vdW single point on a slab in our DFT code, with a search for lower electronic states, 2 runs (115 to 136 atoms): 89 to 266 s each on 16 vCPUs (AMD EPYC, Intel Xeon).", "RPBE single point on a slab in our DFT code, with a search for lower electronic states, 2 runs (115 to 136 atoms): 43 to 55 s each on 16 vCPUs (AMD EPYC).", "searches for saddles and their ends with a learned potential, and not DFT (136 atoms): 32 s on one shared H100.", "rev-vdW-DF2 force constants of an adsorbate by finite differences in our DFT code, 4 runs (136 atoms): 724 to 2,384 s each on 16 vCPUs (AMD EPYC, Intel Xeon)."]}